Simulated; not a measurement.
{"formula": "ZrPtSi", "space_group": "Pnma", "property": "Seebeck coefficient against doping and temperature", "of": {"carriers": "holes"}, "method": {"name": "Boltzmann equation at a constant relaxation time, on HSE06's bands with spin–orbit coupling, as our own script fitted them to its levels and r²SCAN's", "program": "The DFT code and BoltzTraP2 26.3.1", "known_error": "In our tests on five undoped semimetals at 300 K, it had the wrong sign in two, and missed the measured coefficients by 8 to 79 μV/K, while it gave another, Fe₂VAl, a false gap of about 1 eV. In later tests with the DFT code on ScAs and WSi₂, whose bands overlap by over 1 eV, it had the right signs, and missed their small coefficients by up to 7 μV/K. Our only test on a doped crystal whose bands overlap by over 0.1 eV in r²SCAN was Cu₃SbSe₄, which is really a semiconductor, and there it missed measured coefficients by up to 370 μV/K."}, "notes": ["BoltzTraP2 interpolated the bands from 678 k-points that symmetry leaves distinct, and misses further points near the edges by about 5 meV.", "Each mass is that of one parabolic band with as many holes and the same conductivity or Seebeck coefficient. Those are of the holes alone, and count the undoped crystal's own among them.", "The values without an axis are for grains of all orientations side by side.", "While one sign of carrier conducts, the coefficient depends on how the relaxation time changes with energy, and not on its length. The second set of values has scattering in proportion to the density of states, which in doped crystals missed measurements by more, nearly always falling short, and sometimes had the wrong sign. Among undoped semimetals it had the measured sign in CoSi, NbP, NbAs, TaAs and ScAs, but on r²SCAN's bands not in Fe₂VAl.", "Doping only moves the Fermi level in the static crystal's bands, which is crude at 10²¹ per cm³. Phonon drag and polarons are left out, and whether the crystal can be so doped or so heated isn't calculated."], "caution": "Some of these results are doubtful; see the notes after them.", "structure": {"cell": {"a": 6.629, "b": 3.912, "c": 7.567}, "sites": [["Zr", "4c", 0.024, 0.25, 0.1781], ["Pt", "4c", 0.1453, 0.25, 0.5647], ["Si", "4c", 0.2641, 0.25, 0.8785]], "relaxed_in": "r²SCAN", "starting_structure": "a measured one from the Crystallography Open Database"}, "values": {"net_doping_per_cm3": [1e+18, 1e+19, 1e+20, 1e+21], "seebeck_coefficient_microvolt_per_K": {"300 K": [-20, -19, 1, 51], "600 K": [-18, -17, -1, 66], "900 K": [-20, -19, -8, 60]}, "seebeck_coefficient_with_scattering_by_density_of_states_microvolt_per_K": {"300 K": [-27, -27, -24, -5], "600 K": [-46, -46, -47, -31], "900 K": [-48, -48, -50, -48]}, "seebeck_coefficient_by_axis_microvolt_per_K": {"a": {"300 K": [24, 25, 40, 46], "600 K": [54, 55, 66, 70], "900 K": [50, 51, 61, 81]}, "b": {"300 K": [-26, -25, -16, 55], "600 K": [-36, -35, -24, 64], "900 K": [-36, -35, -26, 55]}, "c": {"300 K": [-49, -47, -10, 53], "600 K": [-43, -41, -20, 65], "900 K": [-44, -43, -32, 46]}}, "conductivity_over_relaxation_time_1e18_per_ohm_m_s": {"300 K": [20, 19, 19, 40], "600 K": [25, 25, 24, 37], "900 K": [31, 31, 30, 37]}, "conductivity_over_relaxation_time_by_axis_1e18_per_ohm_m_s": {"a": {"300 K": [14, 14, 15, 41], "600 K": [16, 16, 18, 37], "900 K": [19, 19, 20, 34]}, "b": {"300 K": [30, 30, 28, 40], "600 K": [36, 36, 34, 42], "900 K": [44, 44, 43, 46]}, "c": {"300 K": [15, 15, 13, 38], "600 K": [22, 22, 21, 33], "900 K": [29, 29, 28, 32]}}, "undoped_seebeck_coefficient_microvolt_per_K": {"300 K": -20, "600 K": -19, "900 K": -21}, "undoped_seebeck_coefficient_with_scattering_by_density_of_states_microvolt_per_K": {"300 K": -27, "600 K": -46, "900 K": -48}, "undoped_seebeck_coefficient_by_axis_microvolt_per_K": {"a": {"300 K": 24, "600 K": 54, "900 K": 50}, "b": {"300 K": -26, "600 K": -36, "900 K": -36}, "c": {"300 K": -50, "600 K": -43, "900 K": -44}}, "undoped_conductivity_over_relaxation_time_1e18_per_ohm_m_s": {"300 K": 20, "600 K": 25, "900 K": 31}, "undoped_conductivity_over_relaxation_time_by_axis_1e18_per_ohm_m_s": {"a": {"300 K": 14, "600 K": 16, "900 K": 19}, "b": {"300 K": 30, "600 K": 36, "900 K": 44}, "c": {"300 K": 15, "600 K": 22, "900 K": 29}}, "undoped_carriers_of_each_sign_per_cm3": {"300 K": 1.1e+20, "600 K": 1.7e+20, "900 K": 2.7e+20}, "fermi_level_below_the_valence_band_top_eV": {"300 K": [0.17, 0.17, 0.2, 0.33], "600 K": [0.16, 0.16, 0.18, 0.31], "900 K": [0.14, 0.14, 0.16, 0.29]}, "conductivity_mass_in_electron_masses": {"300 K": [0.43, 0.44, 0.48, 0.72], "600 K": [0.54, 0.54, 0.58, 0.83], "900 K": [0.71, 0.71, 0.74, 0.96]}, "seebeck_mass_in_electron_masses": {"300 K": [0.62, 0.64, 0.85, 1.9], "600 K": [0.97, 0.98, 1.1, 1.6], "900 K": [1.2, 1.2, 1.3, 1.5]}, "highest_power_factor_over_relaxation_time_1e10_W_per_m_K2_s": {"300 K": 11, "600 K": 16, "900 K": 14}, "doping_at_that_power_factor_per_cm3": {"300 K": 8e+20, "600 K": 1e+21, "900 K": 1e+21}, "seebeck_coefficient_at_that_power_factor_microvolt_per_K": {"300 K": 57, "600 K": 66, "900 K": 60}, "overlap_of_these_bands_eV": 0.3}, "ground_state": {"method": "r²SCAN", "program": "dft", "energy_above_hull_meV_per_atom": 0, "magnetic_order": "none"}, "notes_on_the_results": {"notes": ["The bands are r²SCAN's, corrected by a fit to HSE06's own levels at 54 k-points. Near the edges the fit misses a point that is left out of it by about 11 meV, on average.", "The bands have an overlap of 0.30 eV, against an overlap of 0.28 eV in r²SCAN with spin–orbit coupling. A narrow gap or an overlap can change much with the method, and these results with it.", "Within 0.3 eV of their top, the valence bands have maxima at a point near k = (0.42, 0, 0) (2 valleys), at a point near k = (0, 0, 0.38) (2 valleys, 0.19 eV lower) and at a point near k = (0.32, 0.12, 0.31) (8 valleys, 0.28 eV lower). Here k is in the reciprocal axes of the conventional cell. Valleys with a barrier of under 15 meV between them count as one.", "If the real crystal has a gap, even HSE06 may leave it too narrow or closed, since the structure was relaxed without one, which can move the bonds that set it.", "The undoped crystal's own electrons and holes change the coefficient by 10 μV/K or more up to 10²⁰ per cm³ at 300 K, up to 10²¹ at 600 K and up to 10²¹ at 900 K, and the second set's often at heavier doping and lower temperature too. Those values, of which some even have their sign reversed, hang on the overlap, and on giving electrons and holes the same relaxation time.", "The undoped values hang on the overlap, and the coefficient above all on the assumption that electrons and holes have the same relaxation time.", "The highest power factor is sought among the dopings of 10¹⁷ to 10²¹ per cm³ that give the coefficient the carriers' own sign, and leave the Fermi level within 0.5 eV of the overlap. At 600 and 900 K it is still rising at one of those limits. At 300, 600 and 900 K its coefficient is under 100 μV/K in size, so the carriers' own conduction of heat would leave a poor thermoelectric."]}, "run_times": {"this_property": ["r²SCAN+SOC single point with band energies, 12 runs (12 atoms, 270 k-points): from 22 s (bands at 6 k-points) to 2.1 min (bands at 84 k-points) on 16 vCPUs (AMD EPYC), summing to 8.4 min.", "Gaussian-process model of a hybrid's correction to the bands, 4 runs: 3 s each on 4 vCPUs (Intel Xeon), summing to 12 s.", "HSE06+SOC single point with band energies, 6 runs (12 atoms, 45 k-points, light settings): from 4.8 min (bands at 6 k-points) to 9.0 min (bands at 9 k-points) on 16 vCPUs (AMD EPYC), summing to 39 min.", "BoltzTraP2, band interpolation and Boltzmann transport (12 atoms, 10 bands, 678 irreducible k-points): 27 s on 4 vCPUs (Intel Xeon).", "BoltzTraP2, band interpolation and search for valleys (12 atoms, 10 bands, 678 irreducible k-points): 20 s on 4 vCPUs (Intel Xeon).", "Together these used 13 vCPU-hours."]}}